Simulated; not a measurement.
{"step": "CH2CHCH2O* + O* → CH2CHCHO* + OH*", "face": "Ru(0001)", "about": "Part of a network of reactions for the thermal atomic layer deposition of Ru on itself. The slab was cut from the crystal at rev-vdW-DF2's lattice (a = 2.711, c = 4.276 Å), and is 6.4 Å thick, with its lowest 50% of atoms held. In rev-vdW-DF2's tests of this slab with Cl, CO and an adatom, a finer k-mesh than the energies' moved an energy of adsorption by up to 0.01 eV (0.5%), a wider cell (where the site was the same) by 0.01 eV (0.6%), and more held layers by 0.07 eV (3.3%), where the percentages are of those energies' mean size.", "method": "Plane-wave PAW DFT in our DFT code. rev-vdW-DF2 made the structures and vibrations, from starts that learned potentials proposed, and r²SCAN+rVV10, optB88-vdW and RPBE are single points on those structures. optB88-vdW is close kin to rev-vdW-DF2, so their agreement shows little, and RPBE has no dispersion, so it binds large fragments too weakly. A star marks what is adsorbed. Each fragment is alone in its cell on a clean face, where a film that grows is crowded and rough. Energies are electronic, with no zero-point energy unless they say so. The slab is Ru64, with its lowest 32 atoms held, in a cell of 1.02 nm² by 22.5 Å, with a dipole correction. Its k-mesh is 2×2 shifted for structures and 3×3 shifted for energies, which are extrapolated from a Gaussian smearing of 0.2 eV. Each energy had a search for lower electronic states. rev-vdW-DF2's also tested for a magnet, and the other methods have spin only where it found one. Wavenumbers are with the slab held still, so by the reduced mass the stretch of a bond to one of its atoms is too low, by up to about half where that atom is much the lighter. Reactants and products are each at their lowest found, and apart, from runs that aren't among those timed here. Atoms count as bonded within 1.22 times the sum of their covalent radii plus 0.1 Å, and hollows of different stacking aren't told apart.", "search": "The learned potential PET-MAD began 18 scans and 40 guesses with the bonds half made, and refined the lowest, which it also tried at 24 other places. Another learned potential climbed from 32 copies of the lowest tops. DFT tried 4 of the lowest paths, and a lower one may exist. Moves between sites and conformers are taken to be faster than the step. One calculator jumped between all these structures, which is the likely cause of any warning on its trajectory's energy.", "known_errors": ["Against 15 barriers of small molecules on Ru, Rh, Ir and NiAl, derived from measurements (three are those of functionals that match molecular beams, one of them RPBE), the mean absolute error was 0.41 eV (46% of the mean size) in rev-vdW-DF2, 0.50 (55%) in r²SCAN+rVV10, 0.35 (39%) in optB88-vdW and 0.16 (18%) in RPBE. On average rev-vdW-DF2 put the 7 from the gas 0.56 eV (77%) too low, the 5 splittings on the surface 0.29 eV (31%) too low and the 3 recombinations 0.28 eV (22%) too high. In rev-vdW-DF2, 29 differences between them of over 0.2 eV (0.87 on average) were 58% off, and 86% had the right sign. So rev-vdW-DF2 missed our pass mark (0.2 eV and 25%, with differences under 50% off and 85% right in sign). RPBE met it. Trends between faces are barely tested. No measured case had a halogen, a precursor or a large ligand, or was on Mo or a silicide.", "A random 162 steps were searched again on PET-MAD alone, about three times as hard and from another seed. In rev-vdW-DF2 its top was over 0.1 eV lower (about 14% of a typical barrier) in 24, and that much higher in 11. Only 10 of the lower ones were converged saddles that lead to the products, and those were at most 0.5 eV lower.", "As a test of the program alone, VASP made r²SCAN+rVV10 single points on the same structures for 1099 steps of smaller fragments without spin. Its barriers differed from our DFT code's by a mean 0.004 eV (0.6% of their mean size), and by at most 0.03."], "outcome": "The top is a saddle that was converged on DFT's forces, with a negative curvature along its mode. DFT relaxations from its two sides gave the structures before and after it. Those could stop at 0.05 eV/Å, so either may be a shelf and no true minimum.", "top_above_the_reactants_eV": {"rev-vdW-DF2": 1.63, "r²SCAN+rVV10": 1.73, "optB88-vdW": 1.67, "RPBE": 1.66, "range": "0.10 eV, 6% of their mean size (0.10 eV without RPBE)"}, "reaction_energy_eV": {"rev-vdW-DF2": 0.31, "r²SCAN+rVV10": 0.33, "optB88-vdW": 0.35, "RPBE": 0.3, "range": "0.05 eV, 16% of their mean size (0.04 eV without RPBE)", "signs": "agree"}, "rates": {"about": "By transition-state theory, at kT/h over the highest in free energy of the top and the two sides, with no tunnelling, diffusion or count of equivalent paths. Where two fragments meet, a constant is per site, and is to be multiplied by both coverages. The adsorbate's atoms vibrate harmonically on a rigid slab, with imaginary modes and those under 50 cm⁻¹ raised to that, which understates the entropy of what is loosely bound.", "°C": [200, 300, 400], "forward": {"rev-vdW-DF2_zero_point_change_to_the_top_eV": -0.17, "rev-vdW-DF2_prefactor_over_the_top_at_300_°C_per_s": "1.9e+13", "log10_rate_constant_per_s": {"rev-vdW-DF2": [-2.3, 0.5, 2.5], "r²SCAN+rVV10": [-3.4, -0.4, 1.7], "optB88-vdW": [-2.8, 0.1, 2.1], "RPBE": [-2.6, 0.2, 2.2], "range": [1.1, 0.9, 0.8], "range_without_RPBE": [1.1, 0.9, 0.8]}}, "backward": {"rev-vdW-DF2_zero_point_change_to_the_top_eV": -0.11, "rev-vdW-DF2_prefactor_over_the_top_at_300_°C_per_s": "2.3e+12", "log10_rate_constant_per_s": {"rev-vdW-DF2": [-0.5, 1.8, 3.3], "r²SCAN+rVV10": [-1.3, 1.0, 2.7], "optB88-vdW": [-0.6, 1.7, 3.3], "RPBE": [-1.0, 1.3, 3.0], "range": [0.8, 0.8, 0.6], "range_without_RPBE": [0.8, 0.8, 0.6]}}}, "in_rev-vdW-DF2": {"apart": {"CH2CHCH2O*": "C to 3 Ru; C to 1 Ru; O to 2 Ru", "O*": "O to 3 Ru", "CH2CHCHO*": "C to 3 Ru; C to 1 Ru; O to 1 Ru", "OH*": "O to 3 Ru"}, "along_the_path": {"before": {"eV_against_the_top_on_the_structures_mesh": -1.35, "parting_C6–H8_Å": 1.11, "forming_H8–O10_Å": 2.57, "bonded": "C to 3 Ru; H to 1 Ru; C to 1 Ru; O to 1 Ru; O to 3 Ru"}, "top": {"eV_against_the_top_on_the_structures_mesh": 0.0, "parting_C6–H8_Å": 1.58, "forming_H8–O10_Å": 1.26, "bonded": "C to 2 Ru; C to 1 Ru; H to 1 Ru; O to 1 Ru; O to 3 Ru"}, "after": {"eV_against_the_top_on_the_structures_mesh": -1.16, "parting_C6–H8_Å": 4.31, "forming_H8–O10_Å": 0.97, "bonded": "C to 3 Ru; C to 1 Ru (×2); O to 1 Ru; O to 3 Ru"}}, "at_the_top": {"bonds_to_the_slab_Å": {"C1–Ru(s)": [2.21, 2.53], "C4–Ru(s)": [2.15], "H8–Ru(s)": [1.86], "O9–Ru(s)": [2.04], "O10–Ru(s)": [2.04, 2.05, 2.17]}, "own_bonds_Å": {"C1–C4": 1.45, "C4–C6": 1.48, "C6–O9": 1.34, "H8–O10": 1.26}, "bader_charge_e": -1.29, "bader_charges_e": {"C1": -0.22, "C4": -0.11, "C6": 0.5, "O9": -1.02, "O10": -0.92}, "work_function_eV": {"clean": 5.3, "with_it": 4.71}, "d_band_centre_of_the_bonded_atoms_when_clean_eV": -1.46, "largest_move_of_a_slab_atom_Å": 0.13, "wavenumbers_cm-1": "1435i 84 134 184 262 314 323 347 363 417 441 497 622 705 742 834 897 937 979 1027 1104 1161 1274 1303 1335 1499 2726 2819 2966 3045", "structure_Å": "C1 0.00 0.00 1.91; H2 -0.96 -0.54 2.10; H3 -0.02 1.02 2.33; C4 1.21 -0.77 2.15; H5 2.04 -0.28 2.66; C6 1.14 -2.24 2.32; H7 1.60 -2.60 3.27; H8 2.18 -3.32 1.82; O9 -0.02 -2.84 2.02; O10 2.43 -4.46 1.35; Ru(s) -1.63 -0.39 0.01; Ru(s) 1.12 -0.37 0.04; Ru(s) 2.43 -2.70 0.09; Ru(s) -0.30 -2.77 0.00; Ru(s) 1.01 -5.17 0.05; Ru(s) 3.87 -5.14 0.07"}}, "run_times": ["a search for a fragment's poses with the learned potential PET-MAD (73 atoms): 379 s on 16 vCPUs (AMD EPYC).", "a search for a step's saddles with the learned potential PET-MAD (74 atoms): 1,054 s on 16 vCPUs (Intel Xeon).", "rev-vdW-DF2 search for a saddle and its ends in our DFT code, with the learned potential PET-MAD choosing the steps, 2 runs (74 atoms): 725 to 819 s each on 16 vCPUs (AMD EPYC).", "rev-vdW-DF2 relaxation of a slab in our DFT code (64 atoms): 29 s on 16 vCPUs (AMD EPYC).", "rev-vdW-DF2 single point on a slab in our DFT code, with a search for lower electronic states, 3 runs (64 to 74 atoms): 16 to 373 s each on 16 vCPUs (AMD EPYC, Intel Xeon).", "r²SCAN+rVV10 single point on a slab in our DFT code, with a search for lower electronic states, 2 runs (64 to 74 atoms): 130 to 200 s each on 16 vCPUs (AMD EPYC).", "optB88-vdW single point on a slab in our DFT code, with a search for lower electronic states, 2 runs (64 to 74 atoms): 32 to 55 s each on 16 vCPUs (AMD EPYC).", "RPBE single point on a slab in our DFT code, with a search for lower electronic states, 2 runs (64 to 74 atoms): 24 to 43 s each on 16 vCPUs (AMD EPYC).", "searches for saddles and their ends with a learned potential, and not DFT (74 atoms): 13 s on one shared H100.", "rev-vdW-DF2 force constants of an adsorbate by finite differences in our DFT code, 2 runs (74 atoms): 380 to 1,332 s each on 16 vCPUs (AMD EPYC, Intel Xeon)."]}